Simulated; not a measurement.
{"material": "amorphous SiO₂/largely crystalline HfO₂ with an oxide layer of 75% Y and 25% Gd", "family": "dipole layers between amorphous silica and largely crystalline hafnia", "design": {"dopant": "Y", "codopant": "Gd", "share": 25}, "added_cations_1e14_per_cm2": {"Gd": 1.81, "Y": 5.44}, "method": "Learned potentials made this structure. NEP89 quenched the two films, and PET-MAD relaxed them, and then, with every mass set to 25 u, melted the middle of the stack at 5000 K, held it at 3200 K for 4.5 ps, cooled it to 1400 K in 9 ps and then to 100 K, and relaxed it. r²SCAN in VASP at 420 eV (PAW, Γ point, dipole correction) then relaxed it for up to 12 steps, towards 0.12 eV/Å. Atoms tagged 0 stayed where the potentials put them, and those tagged 2 moved as one body. A threshold shift is the vacuum step of a blank, which is the same stack with a layer of HfO₂, less this stack's. The learned potential is poor for open 4f shells, so it melted Y in place of Gd, and only the DFT relaxation tells the two apart. There Gd is trivalent, with its 4f electrons held in the core, so their levels are left out of the gap. Our DFT code has no PAW file of Eu, Gd or Yb with 4f in the core, so VASP calculated these cells. The undoped ones are our DFT code's.", "check_against_measurements": {"summary": "This method missed its check against measured shifts twice. At first, against the stack with no layer, only three of La, Al, Y, Mg and Sc had the right sign, where four were asked. The blank was brought in after that, and Ti, Ta, Sr and three lanthanides were tried, the last with Y standing in for them in the melt. Differences between layers were then 0.32 V off (root mean square), where 0.25 was allowed and predicting no change gives 0.44. Against the blank, ten of the 11 shifts were too negative, and two of the three measured as positive weren't reproduced. The most negative shift was about twice the largest reported for it, and for the four new elements with negative measured shifts, differences were no better than predicting none. So the check supports a large change's direction, and not its size. Most measured doses are unknown, and two values are inferred from abstracts. The other elements, and the gap, thickness and energy, are unchecked.", "properties": {"threshold shift": {"bar": "missed, with differences between layers 0.32 V off, where 0.25 was allowed and predicting no change gives 0.44, and two of three measured positive shifts not reproduced", "least_change_taken_as_resolved": "0.75 V"}}}, "limits": "There is no silicon channel, gate metal or fixed charge, and the layer was put at the interface by hand. The potentials have no explicit long-range electrostatics. PET-MAD's energies favour large dipoles more than r²SCAN's do, so it probably exaggerates differences between layers. The slab's free faces can set its gap. The melt's height is fixed by an assumed volume for each oxide, which the added thickness mostly repeats.", "zero_of_the_shifts": "The blank only adds HfO₂ to HfO₂, which should shift nothing, yet its vacuum step lies 0.26 ± 0.05 V from that of the stack with no layer, for an unknown cause. So the zero of these shifts is unsure by about that much, and those from the blank were mostly more negative than the measured ones.", "cells": 128, "threshold_shift_V": {"mean": -0.417, "standard_error": 0.066}, "added_thickness_angstrom": {"mean": 2.607, "standard_error": 0.024}, "slab_gap_r2SCAN_plus_HSE06_opening_eV": {"mean": 5.095, "standard_error": 0.054}, "energy_per_cation_from_crystalline_oxide_eV": {"mean": -0.079, "standard_error": 0.031}, "single_cells_shifts_V": [0.0, -0.81, -1.11, -0.21, -1.21, -0.15, -0.16, -0.29, -1.17, -0.71, 0.18, 0.18, -0.21, -0.35, 0.43, 1.16, 0.01, -1.68, 0.23, 0.1, -1.65, -0.67, 0.23, -0.73, 0.05, -0.1, 0.08, -0.25, 0.0, -0.9, -1.18, -0.97, -1.86, -0.01, 0.14, -0.61, -0.42, 0.22, -1.02, -0.11, 0.18, 0.48, -0.25, -0.83, 0.4, -0.45, 0.07, 0.32, -1.34, -0.41, -0.98, 0.15, 0.19, -0.43, -0.13, -0.63, -0.88, 0.2, -1.01, -1.3, -0.18, 0.52, 0.31, -0.81, -0.29, -0.15, -0.35, -0.3, -0.09, -0.57, -0.54, 1.49, -0.18, -0.39, -2.29, -0.88, -2.36, -1.06, 0.29, -0.69, 0.27, -0.58, -2.43, -0.63, -1.34, -1.83, 0.03, -0.98, -0.13, -0.24, 1.06, -0.57, -0.6, 0.87, -0.48, 0.53, 0.06, -0.15, -0.73, -0.92, -0.61, 0.59, 1.05, -2.75, -0.73, -1.23, -1.2, 0.11, -0.37, -1.71, -0.1, -1.53, -0.24, 0.92, -1.32, -0.54, -0.24, -0.47, 0.16, 0.64, 0.09, -0.92, 0.81, -0.82, -1.39, -0.87, -0.23, -1.02], "report": "Means over 128 cells, each ± its standard error. Learned potentials melted, quenched and relaxed them, and r²SCAN relaxed their middles further.\nThreshold shift from the blank: −0.42 ± 0.07 V. Single cells scatter by 0.75 V, with quartiles of −0.88, −0.32 and +0.08 V.\nThat is a dipole of −0.15 ± 0.02 D for each added cation, counted positive where the hafnia's side is positive.\nFrom the stack with no layer, the shift would be −0.15 ± 0.08 V. The check against measurements didn't settle which zero is better.\nFormal ionic charges on the same atoms, with no electronic screening, would give −0.53 ± 0.27 V from the blank.\nMeasured with Gd alone, in other stacks: about −0.35 V from a cap of unknown dose, though +0.11 V without the gate's silicon overlayer (Caraveo-Frescas et al., Applied Physics Letters, 2012).\nMeasured with Y alone, in other stacks: −0.14 V for 0.1 nm of its oxide, and −0.22 V for 0.7 nm (Zheng et al., IEEE Transactions on Electron Devices, 2022).\nGd: effective coordination number 5.2, with Gd–O bonds of 2.29 Å. Of its oxygens, 44% also bind Si and 55% Hf. Its depths have a standard deviation of 2.0 Å.\nY: effective coordination number 5.2, with Y–O bonds of 2.26 Å. Of its oxygens, 45% also bind Si and 59% Hf. Its depths have a standard deviation of 2.0 Å.\nAgainst the stack with no layer, Si–O–Si bridges change by −2.6 ± 0.2 a cell, and oxygens on just one Si by +5.3 ± 0.4. Against the blank, whose HfO₂ itself opens about two bridges, they change by −0.6 ± 0.2 and +1.2 ± 0.4.\nThickness added to the stack with no layer: +2.61 ± 0.02 Å. The melt was held 2.73 Å taller, by an assumed 37.7 Å³ for each added cation with its oxygen, so this thickness mostly repeats an input.\nGap of the whole slab: 5.10 ± 0.05 eV, against 5.09 in the blank. It is r²SCAN's mean of 4.00 eV, plus the 1.09 eV that HSE06 adds in 4 of the cells.\nIn r²SCAN the highest filled state lies 92% on O, with 29% in the two unmelted outer layers. In r²SCAN the lowest empty state lies 63% on Hf, 21% on O, 8% on Y, with 59% in the two unmelted outer layers. A state's shares are of its weight inside VASP's PAW spheres, and another division would give other shares.\nEnergy to take in a cation from Gd₂O₃ (space group 206, relaxed in r²SCAN in VASP) and Y₂O₃ (space group 206, relaxed in r²SCAN in VASP): −0.08 ± 0.03 eV. It includes what the fast quench leaves in the glass.\nThe learned potential is poor for open 4f shells, so it melted Y in place of Gd, and only the DFT relaxation tells the two apart. The undoped ones are our DFT code's.\nr²SCAN's root mean square force on the melted atoms was 0.24 eV/Å before it relaxed them. The largest force left in a cell has a median of 0.14 eV/Å, and is at most 2.52.", "run_times": ["melt and quench of 2 cells with the learned potential PET-MAD, 64 runs (164 atoms): 2,762 to 4,802 s each on 4 vCPUs (AMD EPYC, Intel Xeon).", "r²SCAN relaxation in VASP, 128 runs (164 atoms): 996 to 7,577 s each on 16 vCPUs (AMD EPYC, Intel Xeon).", "HSE06 single point in VASP, 4 runs (164 atoms): 1,537 to 2,194 s each on 16 vCPUs (AMD EPYC, Intel Xeon)."]}